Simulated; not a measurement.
{"formula": "NdAgAs2", "space_group": "Pnma", "property": "orbital make-up of the electronic states", "method": {"name": "r²SCAN, with Löwdin's projections of the states", "program": "our DFT code", "known_error": "In our tests on 61 crystals, our DFT code and VASP agreed within 0.05 eV on a centre and 1 point on a share nine times in ten, but another choice of orbitals often changes a share by 10 to 60% of itself, and typically moves a centre by 0.1 eV, or by 0.3 for an early metal's d and 0.7 for a metal's p."}, "notes": ["Our DFT code projects the states on free atoms' orbitals, made orthogonal by Löwdin's method, and our own script averages over energy, so counts and shares are approximate.", "A shell's centre is the mean energy of the middle 80% of its filled states, over all its element's atoms, and its marks are the means around their 10% and 90% points. Its count includes its share of the bonds, so a formally empty shell has one too.", "Energies are from the Fermi level, and states are counted down to −12 eV, or −17 for Nd 5d, As 4s and As 4p. A shell may have gaps between its marks, so its centre is a mean and needn't be a level. Weight in a distant band can pull a mark far out, and the centre too.", "Densities of states are of both spins, and are converged to about 5%, except beside narrow peaks and in dips. Those at the Fermi level are averaged over about 0.1 eV, so beside a steep edge they take in its tail.", "The rest of the states lies in shells that aren't named, such as most elements' outer s, or in no orbital, as between the atoms. Most metals' empty p shells aren't projected on, so their neighbours' counts and shares take in part of that weight.", "The d shell of Nd is wide enough to take in part of the neighbours' states, so its weight in the filled states and at the Fermi level can be too high.", "The remaining notes are on the crystal's structure and ground state.", "Nd is calculated as trivalent, with its 4f electrons held in the core, so their moment and levels are left out. Its PAW file is pslibrary's, regenerated with an added f projector that was set by agreement with VASP."], "values": {"filled_shells": {"Nd 5d": {"electrons_per_atom": 2.1, "centre_eV": null, "lower_mark_eV": null, "upper_mark_eV": -0.8}, "Ag 4d": {"electrons_per_atom": 9.8, "centre_eV": -4.72, "lower_mark_eV": -5.7, "upper_mark_eV": -3.1}, "As 4s": {"electrons_per_atom": 1.6, "centre_eV": -10.74, "lower_mark_eV": -12.6, "upper_mark_eV": -6.5}, "As 4p": {"electrons_per_atom": 3.7, "centre_eV": -2.76, "lower_mark_eV": -5.6, "upper_mark_eV": -0.8}}, "states_at_the_fermi_level_per_eV_per_atom": 0.12, "mean_states_per_eV_per_atom_in_ranges_from_the_fermi_level": {"−1.5 to 0 eV": 0.51, "−0.3 to 0 eV": 0.11, "0 to 0.3 eV": 0.091, "0 to 1.5 eV": 0.18}, "shares_at_the_fermi_level_percent": {"As 4p": 64, "Nd 5d": 20, "Ag 4d": 7, "As 4s": 5, "the rest": 4}, "states_at_the_fermi_level_per_eV_per_atom_of_its_element": {"Nd 5d": 0.094, "Ag 4d": 0.034, "As 4s": 0.012, "As 4p": 0.15}}, "structure": {"cell": {"a": 21.362, "b": 4.027, "c": 4.076}, "sites": [["Nd", "4c", 0.115, 0.25, 0.2255], ["Ag", "4c", 0.2501, 0.25, 0.724], ["As", "4c", 0.0019, 0.25, 0.6982], ["As", "4c", 0.3383, 0.25, 0.2248]], "relaxed_in": "r²SCAN", "starting_structure": "a calculated one from the Materials Project"}, "ground_state": {"method": "r²SCAN", "program": "our DFT code", "energy_above_hull_meV_per_atom": 0, "magnetic_order_without_4f_moments": "none"}, "notes_on_the_results": {"notes": ["Part of Nd 5d lies far down, among the s bands, which pull its lower mark down to −9.0 eV, and can pull its centre too, which comes out at −2.80 eV, so neither is given as a value.", "Within 1.5 eV of the Fermi level the density of states, per eV and atom and averaged over about 0.1 eV, is highest (0.83) at −1.35 eV. Within 1.5 eV of the Fermi level it is lowest (0.081) at +0.25 eV."]}, "run_times": {"this_property": ["Our DFT code, r²SCAN single point with density of states (16 atoms, 243 k-points, 768-point k-mesh for the density of states): 65 s on 16 vCPUs (AMD EPYC)."]}}